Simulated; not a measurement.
{"material": "amorphous SiO₂/largely crystalline HfO₂ with an oxide layer of 75% Nb and 25% Sn", "family": "dipole layers between amorphous silica and largely crystalline hafnia", "design": {"dopant": "Nb", "codopant": "Sn", "share": 25}, "added_cations_1e14_per_cm2": {"Nb": 5.44, "Sn": 1.81}, "method": "Learned potentials made this structure. NEP89 quenched the two films, and PET-MAD relaxed them, and then, with every mass set to 25 u, melted the middle of the stack at 5000 K, held it at 3200 K for 4.5 ps, cooled it to 1400 K in 9 ps and then to 100 K, and relaxed it. r²SCAN at 500 eV (PAW, Γ point, dipole correction) then relaxed it for up to 12 steps, towards 0.12 eV/Å. Atoms tagged 0 stayed where the potentials put them, and those tagged 2 moved as one body. The undoped stacks' and crystalline oxides' values were calculated beforehand in the DFT code, with the same PAW files. A threshold shift is the vacuum step of a blank, which is the same stack with a layer of HfO₂, less this stack's.", "check_against_measurements": "This method missed its check: for six elements, differences between mean shifts were 0.32 V off, where 0.25 was allowed and predicting no change gives 0.44. That supports a large change's direction, and not its size. The other quantities are unchecked. No measured shift was compared for Nb. No measured shift was compared for Sn.", "limits": "There is no silicon channel, gate metal or fixed charge, and the layer was put at the interface by hand. The potentials have no explicit long-range electrostatics. PET-MAD's energies favour large dipoles more than r²SCAN's do, so it probably exaggerates differences between layers. The slab's free faces can set its gap. The melt's height is fixed by an assumed volume for each oxide, which the added thickness mostly repeats.", "note": "This is one small glass. Its step scatters from glass to glass by 0.6 to 1.2 V, depending on the layer, so only the mean of many is a prediction. A state's shares are as the DFT code divides it among the atoms, and another division would give other shares.", "zero_of_the_shifts": "The blank only adds HfO₂ to HfO₂, which should shift nothing, yet its vacuum step lies 0.26 ± 0.05 V from that of the stack with no layer, for an unknown cause. So the zero of these shifts is unsure by about that much, and those from the blank were mostly more negative than the measured ones. This layer's mean shift is negative from the blank and positive from the stack with no layer, so the calculation doesn't show which way it moves a threshold.", "threshold_shift_of_all_cells_V": {"mean": -0.261, "standard_error": 0.077, "cells": 123, "mean_from_the_stack_with_no_layer": 0.012}, "r2SCAN": {"vacuum_step_hafnia_less_silica_eV": -1.42, "slab_gap_eV": 3.411, "highest_filled_state_shares": {"O": 0.95, "Si": 0.01, "Hf": 0.03, "Nb": 0.01, "Sn": 0.0}, "lowest_empty_state_shares": {"O": 0.33, "Si": 0.0, "Hf": 0.07, "Nb": 0.61, "Sn": 0.0}, "threshold_shift_V": -0.139, "largest_force_left_eV_per_angstrom": 0.108, "dopants": {"Nb": {"effective_coordination_number": 5.0, "oxygen_bond_angstrom": 1.946, "share_of_its_oxygens_on_Si": 0.21, "share_of_its_oxygens_on_Hf": 0.68}, "Sn": {"effective_coordination_number": 4.68, "oxygen_bond_angstrom": 1.999, "share_of_its_oxygens_on_Si": 0.4, "share_of_its_oxygens_on_Hf": 0.5}}, "Si_O_Si_bridges": 42, "oxygens_on_one_Si": 12, "O_O_bonds": 0}, "structure_from_the_learned_potentials": {"cell_angstrom": [10.5, 10.5, 30.0], "elements": "O O Si O O O O Si Si O O Si O O O Si O O Si Si Si O O Si O O O Si O O Si Si O O O O O Si Si O O O Si Si O O Si O O Si O O O O O O O O O Si O Si Si O O O O Si Si O O Si O Hf O Hf O Hf Hf O O Hf Hf O O O O Hf O O O O O O O Hf O Hf O Hf O Hf O O Hf O O Hf O O O Hf O Hf O O O O O Hf O O O Hf O O O O Hf Hf O Hf Hf Hf O O O Hf O O O O O Hf O O O Nb O O O O Nb Nb O Sn O O O Nb O Sn O Nb O Nb O O O O O", "tags": "011101000101001110010010000011001100010010101110111010100001101011110111112211121121222211222112111112122111222222221111121112121221121222211222111111111111111111111111111", "positions_angstrom": [[2.293, 9.936, 7.38], [7.873, 0.191, 10.209], [5.311, 9.066, 11.448], [2.596, 5.354, 11.078], [10.026, 10.475, 7.586], [8.34, 6.986, 13.187], [7.614, 9.796, 6.277], [3.198, 8.731, 6.786], [0.568, 2.601, 8.854], [3.777, 1.334, 12.701], [9.346, 1.275, 5.489], [3.114, 10.376, 12.905], [1.461, 1.271, 8.861], [9.196, 4.045, 5.62], [5.498, 3.533, 12.834], [6.405, 6.644, 9.918], [8.338, 1.89, 14.998], [6.15, 9.936, 8.432], [1.002, 10.329, 8.28], [5.879, 3.795, 11.279], [3.392, 6.002, 7.662], [3.493, 7.612, 7.939], [8.913, 4.813, 11.69], [0.441, 7.893, 5.986], [5.853, 1.203, 6.471], [0.282, 7.858, 7.628], [1.754, 5.787, 7.729], [6.083, 5.442, 6.928], [7.875, 7.341, 10.078], [5.32, 0.031, 10.714], [0.398, 6.431, 8.438], [9.341, 2.633, 6.41], [6.166, 5.341, 10.866], [4.396, 3.404, 10.624], [2.081, 8.043, 5.714], [0.166, 2.857, 7.312], [4.703, 9.292, 6.304], [3.124, 4.218, 9.992], [6.062, 10.117, 6.816], [10.09, 9.16, 5.405], [3.692, 3.011, 14.649], [6.029, 2.026, 8.932], [2.711, 3.917, 15.542], [9.2, 10.286, 6.18], [0.872, 9.44, 9.642], [1.728, 3.576, 9.493], [0.99, 9.221, 11.236], [9.614, 5.577, 7.842], [9.996, 9.104, 11.861], [4.661, 2.37, 13.584], [9.82, 2.777, 9.986], [6.267, 6.156, 8.371], [5.158, 7.917, 15.204], [4.55, 5.86, 6.461], [1.754, 10.397, 12.032], [10.116, 6.56, 5.474], [7.469, 5.895, 6.155], [5.995, 3.833, 6.932], [8.076, 2.392, 7.389], [6.39, 0.533, 9.605], [4.044, 9.136, 12.403], [9.087, 5.544, 6.266], [8.952, 3.212, 11.349], [3.85, 4.76, 8.632], [0.399, 6.014, 12.661], [2.67, 3.26, 16.999], [5.329, 7.8, 10.41], [1.324, 6.333, 11.364], [6.465, 2.39, 7.414], [7.314, 2.95, 11.084], [0.384, 6.381, 10.019], [9.329, 5.659, 13.021], [6.282, 4.496, 20.736], [4.667, 0.814, 20.449], [4.627, 0.485, 22.586], [8.119, 1.747, 24.165], [6.156, 7.589, 17.816], [9.958, 2.937, 18.633], [0.514, 0.238, 17.272], [6.365, 2.898, 24.594], [2.835, 2.013, 20.63], [2.865, 8.81, 18.94], [9.865, 4.333, 23.062], [9.845, 4.571, 20.997], [4.626, 5.735, 22.58], [9.872, 0.456, 24.539], [1.116, 0.49, 22.581], [4.621, 6.994, 24.162], [1.254, 1.799, 18.59], [6.614, 5.989, 15.428], [9.874, 8.148, 24.592], [8.122, 8.463, 22.778], [4.624, 8.462, 22.773], [6.652, 1.688, 20.18], [1.223, 3.804, 14.839], [4.62, 1.747, 24.165], [3.435, 5.363, 15.684], [4.699, 5.789, 20.437], [8.223, 3.784, 19.169], [4.909, 6.172, 16.726], [4.749, 9.907, 18.978], [1.116, 1.748, 24.164], [8.056, 9.183, 19.249], [1.116, 3.214, 22.772], [1.118, 6.998, 24.158], [1.353, 7.404, 19.358], [9.17, 4.81, 14.421], [8.259, 5.379, 16.682], [6.376, 0.457, 24.536], [4.619, 3.209, 22.77], [2.868, 5.705, 24.524], [9.872, 9.585, 23.065], [8.115, 5.74, 22.581], [2.867, 4.328, 23.06], [8.116, 3.213, 22.774], [1.11, 5.738, 22.578], [9.489, 3.699, 16.726], [2.917, 9.93, 20.861], [6.594, 6.985, 20.479], [8.289, 0.526, 20.35], [4.138, 5.12, 18.606], [2.869, 8.145, 24.59], [2.849, 4.846, 20.863], [2.824, 3.421, 18.929], [8.746, 6.265, 18.422], [6.37, 5.705, 24.538], [3.592, 7.751, 17.27], [6.369, 8.147, 24.595], [0.926, 5.747, 20.477], [6.375, 9.58, 23.068], [8.127, 0.49, 22.583], [1.198, 0.86, 20.553], [8.176, 5.579, 20.297], [6.368, 4.332, 23.064], [6.785, 1.797, 17.241], [9.867, 2.899, 24.592], [2.869, 0.456, 24.532], [8.121, 6.995, 24.166], [2.868, 2.897, 24.59], [4.258, 7.652, 19.949], [9.884, 1.853, 20.576], [1.121, 8.465, 22.768], [9.866, 5.706, 24.534], [2.872, 9.581, 23.065], [9.298, 1.002, 18.275], [9.707, 7.039, 20.605], [1.824, 7.857, 11.522], [7.324, 7.69, 14.75], [9.882, 9.733, 20.93], [5.152, 10.398, 16.336], [2.891, 9.973, 14.461], [8.679, 7.244, 15.849], [6.922, 0.887, 15.65], [3.907, 9.226, 15.911], [9.662, 2.624, 12.754], [8.24, 8.952, 11.128], [0.956, 4.378, 19.001], [2.444, 9.95, 17.169], [6.676, 8.936, 12.371], [6.168, 8.504, 19.385], [6.418, 4.712, 17.449], [6.383, 3.123, 18.72], [7.465, 9.563, 15.214], [10.015, 2.893, 14.712], [10.109, 8.898, 17.474], [9.999, 8.47, 19.291], [5.771, 1.438, 14.303], [1.014, 9.85, 19.2], [6.324, 9.872, 20.99], [0.288, 1.397, 15.634], [4.58, 2.371, 19.003]]}, "structure_after_r2SCAN": {"cell_angstrom": [10.5, 10.5, 30.0], "elements": "O O Si O O O O Si Si O O Si O O O Si O O Si Si Si O O Si O O O Si O O Si Si O O O O O Si Si O O O Si Si O O Si O O Si O O O O O O O O O Si O Si Si O O O O Si Si O O Si O Hf O Hf O Hf Hf O O Hf Hf O O O O Hf O O O O O O O Hf O Hf O Hf O Hf O O Hf O O Hf O O O Hf O Hf O O O O O Hf O O O Hf O O O O Hf Hf O Hf Hf Hf O O O Hf O O O O O Hf O O O Nb O O O O Nb Nb O Sn O O O Nb O Sn O Nb O Nb O O O O O", "tags": "011101000101001110010010000011001100010010101110111010100001101011110111112211121121222211222112111112122111222222221111121112121221121222211222111111111111111111111111111", "positions_angstrom": [[2.293, 9.936, 7.38], [7.905, 0.154, 10.207], [5.318, 9.106, 11.42], [2.633, 5.405, 11.049], [10.026, 10.475, 7.586], [8.387, 7.097, 12.854], [7.614, 9.796, 6.277], [3.198, 8.731, 6.786], [0.568, 2.601, 8.854], [3.781, 1.441, 12.485], [9.346, 1.275, 5.489], [3.102, 10.502, 12.731], [1.461, 1.271, 8.861], [9.196, 4.045, 5.62], [5.497, 3.656, 12.793], [6.424, 6.694, 9.887], [8.393, 1.922, 14.774], [6.15, 9.936, 8.432], [1.002, 10.329, 8.28], [5.888, 3.872, 11.237], [3.392, 6.002, 7.662], [3.493, 7.612, 7.939], [8.964, 4.886, 11.475], [0.441, 7.893, 5.986], [5.853, 1.203, 6.471], [0.282, 7.858, 7.628], [1.754, 5.787, 7.729], [6.083, 5.442, 6.928], [7.886, 7.408, 9.971], [5.374, 0.071, 10.716], [0.398, 6.431, 8.438], [9.341, 2.633, 6.41], [6.186, 5.417, 10.861], [4.416, 3.444, 10.597], [2.081, 8.043, 5.714], [0.166, 2.857, 7.312], [4.703, 9.292, 6.304], [3.122, 4.231, 9.99], [6.062, 10.117, 6.816], [10.09, 9.16, 5.405], [3.743, 2.902, 14.572], [6.029, 2.026, 8.932], [2.733, 3.98, 15.221], [9.2, 10.286, 6.18], [0.84, 9.408, 9.6], [1.717, 3.579, 9.523], [0.99, 9.263, 11.189], [9.614, 5.577, 7.842], [10.021, 9.184, 11.862], [4.701, 2.393, 13.423], [9.78, 2.773, 9.887], [6.267, 6.156, 8.371], [5.168, 8.013, 14.86], [4.55, 5.86, 6.461], [1.76, 10.506, 11.848], [10.116, 6.56, 5.474], [7.469, 5.895, 6.155], [5.995, 3.833, 6.932], [8.076, 2.392, 7.389], [6.434, 0.537, 9.593], [4.023, 9.217, 12.323], [9.087, 5.544, 6.266], [8.943, 3.274, 11.222], [3.85, 4.76, 8.632], [0.428, 6.06, 12.604], [2.57, 3.464, 16.716], [5.347, 7.842, 10.391], [1.374, 6.391, 11.335], [6.465, 2.39, 7.414], [7.305, 3.017, 11.032], [0.407, 6.429, 10.012], [9.337, 5.74, 12.808], [6.291, 4.547, 20.346], [4.694, 0.865, 20.068], [4.644, 0.547, 22.198], [8.136, 1.809, 23.776], [6.184, 7.666, 17.412], [9.994, 3.022, 18.34], [0.56, 0.302, 16.942], [6.382, 2.96, 24.205], [2.866, 2.068, 20.297], [2.872, 8.846, 18.598], [9.882, 4.395, 22.674], [9.864, 4.629, 20.603], [4.644, 5.797, 22.192], [9.889, 0.518, 24.151], [1.133, 0.552, 22.193], [4.638, 7.056, 23.774], [1.288, 1.862, 18.254], [6.598, 6.06, 15.042], [9.892, 8.21, 24.203], [8.14, 8.525, 22.39], [4.641, 8.524, 22.385], [6.646, 1.747, 19.837], [1.271, 3.888, 14.476], [4.637, 1.809, 23.776], [3.509, 5.405, 15.251], [4.732, 5.867, 20.066], [8.224, 3.793, 18.837], [4.926, 6.214, 16.367], [4.776, 9.959, 18.6], [1.134, 1.81, 23.775], [8.07, 9.256, 18.847], [1.133, 3.276, 22.384], [1.135, 7.06, 23.77], [1.376, 7.454, 18.982], [9.105, 4.884, 14.187], [8.27, 5.429, 16.247], [6.393, 0.519, 24.148], [4.636, 3.271, 22.382], [2.886, 5.767, 24.136], [9.889, 9.647, 22.677], [8.132, 5.802, 22.193], [2.885, 4.39, 22.671], [8.134, 3.275, 22.386], [1.128, 5.8, 22.19], [9.552, 3.748, 16.408], [2.935, 9.982, 20.482], [6.616, 7.027, 20.068], [8.305, 0.601, 19.954], [4.197, 5.19, 18.236], [2.886, 8.207, 24.202], [2.875, 4.908, 20.472], [2.848, 3.5, 18.618], [8.74, 6.251, 18.027], [6.387, 5.767, 24.15], [3.601, 7.792, 16.924], [6.386, 8.209, 24.207], [0.941, 5.824, 20.1], [6.392, 9.642, 22.679], [8.144, 0.552, 22.195], [1.229, 0.923, 20.188], [8.19, 5.624, 19.896], [6.385, 4.394, 22.676], [6.802, 1.819, 16.974], [9.884, 2.961, 24.203], [2.886, 0.518, 24.144], [8.138, 7.057, 23.778], [2.885, 2.959, 24.202], [4.295, 7.725, 19.6], [9.912, 1.914, 20.227], [1.138, 8.527, 22.38], [9.883, 5.768, 24.146], [2.889, 9.643, 22.677], [9.337, 1.06, 17.933], [9.716, 7.094, 20.191], [1.847, 7.92, 11.506], [7.273, 7.792, 14.433], [9.865, 9.792, 20.549], [5.154, 10.469, 16.016], [2.809, 10.132, 14.277], [8.67, 7.292, 15.476], [6.969, 0.92, 15.384], [3.916, 9.295, 15.605], [9.685, 2.694, 12.582], [8.273, 8.911, 11.151], [0.976, 4.451, 18.661], [2.473, 10.006, 16.89], [6.667, 8.937, 12.378], [6.183, 8.564, 18.992], [6.443, 4.73, 17.04], [6.38, 3.196, 18.372], [7.504, 9.606, 15.034], [10.063, 2.956, 14.5], [10.159, 8.943, 17.103], [10.005, 8.545, 18.915], [5.865, 1.412, 13.964], [1.02, 9.895, 18.866], [6.347, 9.916, 20.599], [0.378, 1.45, 15.306], [4.584, 2.419, 18.618]]}, "run_times": ["melt and quench of 2 cells with the learned potential PET-MAD, 64 runs (171 atoms): 3,361 to 6,929 s each on 4 vCPUs (AMD EPYC, Intel Xeon).", "r²SCAN relaxation, 128 runs (171 atoms): 155 to 892 s each on 16 vCPUs (AMD EPYC, Intel Xeon).", "HSE06 single point, 4 runs (171 atoms): 633 to 824 s each on 16 vCPUs (AMD EPYC, Intel Xeon)."]}